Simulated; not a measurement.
{"formula": "ZnSi64", "space_group": "P-43m", "property": "band gap", "method": {"name": "HSE06, without phonons or spin–orbit coupling, but for the values that name the coupling", "program": "dft", "known_error": "In our tests on 27 semiconductors to which it gave under 1 eV, HSE06 missed the measured gap by 0.2 eV on average."}, "notes": ["Whether the gap is direct is left open, since the calculated cell is nearly 32 copies of a smaller one, whose bands it folds together.", "The change that spin–orbit coupling makes to the gap is from HSE06 made self-consistent with it."], "structure": {"cell": {"a": 10.915}, "sites": [["Zn", "1a", 0, 0, 0], ["Si", "4e", 0.1297, 0.1297, 0.1297], ["Si", "4e", 0.2545, 0.2545, 0.2545], ["Si", "4e", 0.625, 0.625, 0.625], ["Si", "4e", 0.75, 0.75, 0.75], ["Si", "6f", 0.2529, 0, 0], ["Si", "6g", 0.2501, 0.5, 0.5], ["Si", "12h", 0.2503, 0.5, 0], ["Si", "12i", 0.1255, 0.1255, 0.624], ["Si", "12i", 0.3762, 0.3762, 0.1247]], "relaxed_in": "r²SCAN", "starting_structure": "a calculated one from the Open Quantum Materials Database"}, "values": {"band_gap_eV": 0.16, "gap_type": null, "least_direct_gap_eV": null, "band_gap_with_spin_orbit_eV": 0.16}, "ground_state": {"method": "r²SCAN", "program": "dft", "energy_above_hull_meV_per_atom": 39, "band_gap_eV": 0.06, "magnetic_order": "none"}, "run_times": {"this_property": ["HSE06 single point with band energies, 4 runs (65 atoms): from 35 s (4 k-points, bands at 3 k-points) to 67 s (2×2×2 k-mesh, bands at 5 k-points) on 32 vCPUs (AMD EPYC), summing to 3.0 min.", "r²SCAN+SOC single point with band energies (65 atoms, 3×3×3 k-mesh, with a search for the band edges over many further k-points): 91 s on 16 vCPUs (AMD EPYC).", "HSE06+SOC single point with band energies, 2 runs (65 atoms, 2×2×2 k-mesh): 6.7 min (bands at 1 k-point) and 38 min (bands at 5 k-points) on 8 vCPUs.", "Together these used 8.0 vCPU-hours."]}}